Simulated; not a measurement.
{"formula": "ScAlSe3", "space_group": "Ama2", "property": "orbital make-up of the electronic states", "method": {"name": "r²SCAN+rVV10, with Löwdin's projections of the states", "program": "our DFT code", "known_error": "In our tests on 61 crystals, our DFT code and VASP agreed within 0.05 eV on a centre and 1 point on a share nine times in ten, but another choice of orbitals often changes a share by 10 to 60% of itself, and typically moves a centre by 0.1 eV, or by 0.3 for an early metal's d and 0.7 for a metal's p."}, "notes": ["Our DFT code projects the states on free atoms' orbitals, made orthogonal by Löwdin's method, and our own script averages over energy, so counts and shares are approximate.", "A shell's centre is the mean energy of the middle 80% of its filled states, over all its element's atoms, and its marks are the means around their 10% and 90% points. Its count includes its share of the bonds, so a formally empty shell has one too.", "Energies are from the valence-band top, and states are counted down to −17 eV. A shell may have gaps between its marks, so its centre is a mean and needn't be a level. Weight in a distant band can pull a mark far out, and the centre too.", "The shares of the highest filled and the lowest empty state are means over any states that are degenerate with them. Those within 0.3 eV can differ, since a flatter band nearby can outweigh that state.", "The rest of the states lies in shells that aren't named, such as most elements' outer s, or in no orbital, as between the atoms. Most metals' empty p shells aren't projected on, so their neighbours' counts and shares take in part of that weight.", "The d shell of Sc is wide enough to take in part of the neighbours' states, so its weight in the filled states can be too high.", "These states are calculated without spin–orbit coupling, which would split Se 4p.", "The remaining notes are on the crystal's structure and ground state.", "The gap in r²SCAN+rVV10 is typically 20 to 30% too narrow, by our tests."], "caution": "The crystal's structure or ground state is in some doubt; see the notes after the results.", "values": {"filled_shells": {"Sc 3d": {"electrons_per_atom": 1.6, "centre_eV": null, "lower_mark_eV": null, "upper_mark_eV": -1.0}, "Al 3p": {"electrons_per_atom": 1.7, "centre_eV": null, "lower_mark_eV": null, "upper_mark_eV": -1.8}, "Se 4p": {"electrons_per_atom": 4.7, "centre_eV": -2.14, "lower_mark_eV": -4.3, "upper_mark_eV": -0.8}}, "shares_within_0.3_eV_of_the_valence_band_top_percent": {"Se 4p": 94, "Sc 3d": 3, "the rest": 2}, "shares_within_0.3_eV_of_the_conduction_band_bottom_percent": {"Sc 3d": 80, "Se 4p": 6, "Al 3p": 3, "the rest": 11}, "shares_of_the_highest_filled_state_percent": {"Se 4p": 97, "Sc 3d": 1, "the rest": 2}, "shares_of_the_lowest_empty_state_percent": {"Sc 3d": 75, "Se 4p": 7, "Al 3p": 3, "the rest": 16}}, "structure": {"cell": {"a": 3.863, "b": 21.444, "c": 6.375}, "sites": [["Sc", "4b", 0.25, 0.1714, 0], ["Al", "4b", 0.25, 0.3751, 0.0724], ["Se", "4b", 0.25, 0.0747, 0.7225], ["Se", "4b", 0.25, 0.2754, 0.2504], ["Se", "4b", 0.25, 0.3865, 0.7064]], "relaxed_in": "r²SCAN+rVV10", "starting_structure": "a calculated one from the Alexandria database"}, "ground_state": {"method": "r²SCAN+rVV10", "program": "our DFT code", "energy_above_hull_meV_per_atom": 25, "magnetic_order": "none"}, "notes_on_the_results": {"notes": ["Part of Sc 3d lies far down, among the s bands, which pull its lower mark down to −8.3 eV, and can pull its centre too, which comes out at −2.34 eV, so neither is given as a value.", "Part of Al 3p lies far down, among the s bands, which pull its lower mark down to −12.5 eV, and can pull its centre too, which comes out at −5.87 eV, so neither is given as a value.", "The remaining notes are on the crystal's structure and ground state.", "The crystal lies 25 meV per atom above another structure of this formula, one built by analogy with a form of ScGaSe₃, in space group Pnma."]}, "run_times": {"this_property": ["Our DFT code, r²SCAN+rVV10 single point with density of states (10 atoms, 112 k-points, 1,134-point k-mesh for the density of states): 43 s on 16 vCPUs (AMD EPYC)."]}}